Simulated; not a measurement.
{"formula": "SrNb2O6", "space_group": "P2_1/c", "property": "Raman spectrum", "method": {"name": "harmonic modes at Γ, from force constants, Born charges and Raman tensors by perturbation theory in r²SCAN, with Placzek's formula for a powder's areas at 532 nm and 300 K, off resonance", "program": "The DFT code, with our own scripts for the modes, their symmetries and their areas", "known_error": "In our tests on 40 insulators, half of 110 measured Raman lines were met within 1.4%, and nine in ten within 7%; the line of largest area was the one that is measured strongest in 8 of 10 crystals (whose spectra we took from memory), and no efficiency was set against a measured one."}, "notes": ["Strongest means of largest area. Widths aren't calculated, and a narrow line may stand taller.", "Only a few kinds of bond are examined in naming a mode's motion, so it may also stretch others.", "The remaining notes are on the crystal's structure and ground state.", "In a wide-gap oxide of Ti, V, Nb, Ta, Mo or W, the gap in r²SCAN is typically 0 to 15% below the measured edge of absorption, by our tests."], "caution": "Some of these results are doubtful; see the notes after them.", "structure": {"cell": {"a": 7.717, "b": 5.601, "c": 11.046, "beta": 90.32}, "sites": [["Sr", "4e", 0.2499, 0.0352, 0.0391], ["Nb", "4e", 0.0122, 0.5258, 0.144], ["Nb", "4e", 0.4765, 0.0336, 0.3573], ["O", "4e", 0.0336, 0.7187, 0.9743], ["O", "4e", 0.0483, 0.6373, 0.712], ["O", "4e", 0.2486, 0.1408, 0.3711], ["O", "4e", 0.2508, 0.0328, 0.6462], ["O", "4e", 0.4491, 0.6421, 0.7129], ["O", "4e", 0.4668, 0.7195, 0.9743]], "relaxed_in": "r²SCAN", "starting_structure": "a measured one from the Crystallography Open Database"}, "values": {"lines_allowed_by_symmetry": 54, "strongest_line_cm-1": 551, "strongest_line_percent_of_area": 21, "strongest_line_efficiency_1e-9_per_cm_per_sr": 1200, "total_efficiency_1e-9_per_cm_per_sr": 5700, "lines": [{"frequency_cm-1": 92, "symmetry": "Ag", "area_percent_of_strongest": 11, "kinetic_energy_and_motion": "Sr 80%, Nb 16%"}, {"frequency_cm-1": 93, "symmetry": "Bg", "area_percent_of_strongest": "<1", "kinetic_energy_and_motion": "Sr 82%"}, {"frequency_cm-1": 100, "symmetry": "Bg", "area_percent_of_strongest": "<1", "kinetic_energy_and_motion": "Nb 73%"}, {"frequency_cm-1": 101, "symmetry": "Ag", "area_percent_of_strongest": 95, "kinetic_energy_and_motion": "Nb 62%, O 36%"}, {"frequency_cm-1": 117, "symmetry": "Ag", "area_percent_of_strongest": 53, "kinetic_energy_and_motion": "Nb 79%"}, {"frequency_cm-1": 127, "symmetry": "Ag", "area_percent_of_strongest": "<1", "kinetic_energy_and_motion": "Nb 81%"}, {"frequency_cm-1": 139, "symmetry": "Bg", "area_percent_of_strongest": "<1", "kinetic_energy_and_motion": "Sr 92%"}, {"frequency_cm-1": 141, "symmetry": "Ag", "area_percent_of_strongest": 6, "kinetic_energy_and_motion": "Sr 81%"}, {"frequency_cm-1": 150, "symmetry": "Bg", "area_percent_of_strongest": "<1", "kinetic_energy_and_motion": "Sr 77%, Nb 20%"}, {"frequency_cm-1": 169, "symmetry": "Ag", "area_percent_of_strongest": 2, "kinetic_energy_and_motion": "Sr 81%"}, {"frequency_cm-1": 187, "symmetry": "Ag", "area_percent_of_strongest": 35, "kinetic_energy_and_motion": "O 54%, Nb 41%"}, {"frequency_cm-1": 190, "symmetry": "Bg", "area_percent_of_strongest": "<1", "kinetic_energy_and_motion": "O 72%, Nb 22%"}, {"frequency_cm-1": 197, "symmetry": "Bg", "area_percent_of_strongest": 5, "kinetic_energy_and_motion": "Nb 65%, O 34%"}, {"frequency_cm-1": 206, "symmetry": "Bg", "area_percent_of_strongest": "<1", "kinetic_energy_and_motion": "Nb 49%, O 42%"}, {"frequency_cm-1": 206, "symmetry": "Ag", "area_percent_of_strongest": "<1", "kinetic_energy_and_motion": "O 65%, Nb 18%, Sr 16%"}, {"frequency_cm-1": 214, "symmetry": "Ag", "area_percent_of_strongest": "<1", "kinetic_energy_and_motion": "O 68%, Nb 30%"}, {"frequency_cm-1": 215, "symmetry": "Bg", "area_percent_of_strongest": "<1", "kinetic_energy_and_motion": "O 52%, Nb 46%"}, {"frequency_cm-1": 230, "symmetry": "Bg", "area_percent_of_strongest": "<1", "kinetic_energy_and_motion": "O 57%, Nb 38%"}, {"frequency_cm-1": 231, "symmetry": "Ag", "area_percent_of_strongest": 8, "kinetic_energy_and_motion": "O 66%, Nb 30%"}, {"frequency_cm-1": 259, "symmetry": "Bg", "area_percent_of_strongest": 3, "kinetic_energy_and_motion": "O 52%, Nb 43%"}, {"frequency_cm-1": 268, "symmetry": "Bg", "area_percent_of_strongest": 4, "kinetic_energy_and_motion": "O 71%, Nb 27%"}, {"frequency_cm-1": 269, "symmetry": "Ag", "area_percent_of_strongest": 2, "kinetic_energy_and_motion": "O 77%, Nb 23%"}, {"frequency_cm-1": 272, "symmetry": "Ag", "area_percent_of_strongest": 2, "kinetic_energy_and_motion": "O 92%"}, {"frequency_cm-1": 285, "symmetry": "Bg", "area_percent_of_strongest": 4, "kinetic_energy_and_motion": "O 67%, Nb 28%"}, {"frequency_cm-1": 294, "symmetry": "Ag", "area_percent_of_strongest": 2, "kinetic_energy_and_motion": "O 98%"}, {"frequency_cm-1": 318, "symmetry": "Bg", "area_percent_of_strongest": "<1", "kinetic_energy_and_motion": "O 86%"}, {"frequency_cm-1": 322, "symmetry": "Bg", "area_percent_of_strongest": 1, "kinetic_energy_and_motion": "O 82%, Nb 18%"}, {"frequency_cm-1": 325, "symmetry": "Ag", "area_percent_of_strongest": 1, "kinetic_energy_and_motion": "O 87%"}, {"frequency_cm-1": 336, "symmetry": "Ag", "area_percent_of_strongest": 1, "kinetic_energy_and_motion": "O 51%, Nb 49%"}, {"frequency_cm-1": 352, "symmetry": "Ag", "area_percent_of_strongest": 2, "kinetic_energy_and_motion": "O 92%"}, {"frequency_cm-1": 354, "symmetry": "Bg", "area_percent_of_strongest": 3, "kinetic_energy_and_motion": "O 76%, Nb 24%"}, {"frequency_cm-1": 378, "symmetry": "Bg", "area_percent_of_strongest": 3, "kinetic_energy_and_motion": "O 81%, Nb 18%"}, {"frequency_cm-1": 381, "symmetry": "Ag", "area_percent_of_strongest": 3, "kinetic_energy_and_motion": "O 58%, Nb 42%"}, {"frequency_cm-1": 385, "symmetry": "Ag", "area_percent_of_strongest": 9, "kinetic_energy_and_motion": "O 71%, Nb 29%"}, {"frequency_cm-1": 391, "symmetry": "Bg", "area_percent_of_strongest": "<1", "kinetic_energy_and_motion": "O 81%, Nb 19%"}, {"frequency_cm-1": 414, "symmetry": "Bg", "area_percent_of_strongest": "<1", "kinetic_energy_and_motion": "O 85%"}, {"frequency_cm-1": 424, "symmetry": "Ag", "area_percent_of_strongest": 21, "kinetic_energy_and_motion": "O 94%"}, {"frequency_cm-1": 434, "symmetry": "Bg", "area_percent_of_strongest": "<1", "kinetic_energy_and_motion": "O 94%; stretches Nb–O"}, {"frequency_cm-1": 444, "symmetry": "Bg", "area_percent_of_strongest": "<1", "kinetic_energy_and_motion": "O 95%; stretches Nb–O"}, {"frequency_cm-1": 446, "symmetry": "Ag", "area_percent_of_strongest": "<1", "kinetic_energy_and_motion": "O 99%; stretches Nb–O"}, {"frequency_cm-1": 463, "symmetry": "Bg", "area_percent_of_strongest": 2, "kinetic_energy_and_motion": "O 93%"}, {"frequency_cm-1": 465, "symmetry": "Ag", "area_percent_of_strongest": 3, "kinetic_energy_and_motion": "O 98%; stretches Nb–O"}, {"frequency_cm-1": 551, "symmetry": "Ag", "area_percent_of_strongest": 100, "kinetic_energy_and_motion": "O 96%; stretches Nb–O"}, {"frequency_cm-1": 559, "symmetry": "Bg", "area_percent_of_strongest": "<1", "kinetic_energy_and_motion": "O 97%; stretches Nb–O"}, {"frequency_cm-1": 615, "symmetry": "Ag", "area_percent_of_strongest": 1, "kinetic_energy_and_motion": "O 87%; stretches Nb–O"}, {"frequency_cm-1": 633, "symmetry": "Bg", "area_percent_of_strongest": "<1", "kinetic_energy_and_motion": "O 88%; stretches Nb–O"}, {"frequency_cm-1": 634, "symmetry": "Ag", "area_percent_of_strongest": 21, "kinetic_energy_and_motion": "O 86%; stretches Nb–O"}, {"frequency_cm-1": 635, "symmetry": "Ag", "area_percent_of_strongest": "<1", "kinetic_energy_and_motion": "O 94%; stretches Nb–O"}, {"frequency_cm-1": 647, "symmetry": "Bg", "area_percent_of_strongest": 2, "kinetic_energy_and_motion": "O 87%; stretches Nb–O"}, {"frequency_cm-1": 680, "symmetry": "Ag", "area_percent_of_strongest": 61, "kinetic_energy_and_motion": "O 96%; stretches Nb–O"}, {"frequency_cm-1": 685, "symmetry": "Bg", "area_percent_of_strongest": "<1", "kinetic_energy_and_motion": "O 94%; stretches Nb–O"}, {"frequency_cm-1": 860, "symmetry": "Bg", "area_percent_of_strongest": 4, "kinetic_energy_and_motion": "O 91%; stretches Nb–O"}, {"frequency_cm-1": 864, "symmetry": "Ag", "area_percent_of_strongest": "<1", "kinetic_energy_and_motion": "O 96%; stretches Nb–O"}, {"frequency_cm-1": 889, "symmetry": "Bg", "area_percent_of_strongest": "<1", "kinetic_energy_and_motion": "O 96%; stretches Nb–O"}], "optical_modes_by_where_symmetry_allows_them": {"Raman": "27Ag + 27Bg", "infrared": "26Au + 25Bu"}, "mean_electronic_permittivity": 4.71}, "ground_state": {"method": "r²SCAN", "program": "dft", "energy_above_hull_meV_per_atom": 0, "magnetic_order": "none"}, "notes_on_the_results": {"notes": ["The line at 101 cm⁻¹ is 95% as strong as the strongest, so a small error could make them change places.", "In the vibration at 551 cm⁻¹, with the largest move of an atom taken as 0.1 Å, the first-order changes of length include −0.10 to +0.11 Å for Nb–O (1.87 to 2.17 Å long, and changing most at 1.87) and −0.03 to +0.03 Å for Sr–O (2.54 to 2.69 Å long, and changing most at 2.54).", "For the three strongest lines, the sites with at least 15% of the kinetic energy are: O4 (44%) and O3 (40%) in the Ag line at 551 cm⁻¹; Nb1 (36%), Nb2 (26%) and O4 (15%) in the Ag line at 101 cm⁻¹; O1 (42%) and O6 (39%) in the Ag line at 680 cm⁻¹. An element's sites are numbered in the structure's order.", "A separate calculation of its harmonic spectrum, by frozen waves, found no imaginary mode at its own wavevectors."]}, "run_times": {"this_property": ["r²SCAN DFPT Γ-point phonons, permittivity and Born charges with their ground state (36 atoms, 24 k-points, further k-points of its own for the field's response): 7 s on one H100 GPU.", "r²SCAN DFPT Raman tensors and χ⁽²⁾ with their ground state (36 atoms, 12 k-points, 24-point k-mesh for the density and further k-points of its own for the field's response): 4.7 min on 16 vCPUs (AMD EPYC).", "Together these used 74 vCPU-minutes and 7 s of an H100."]}}